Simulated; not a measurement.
{"property": "formation energy and charge levels of a defect in a 2D semiconductor or insulator", "host": "monolayer h-BN (honeycomb)", "formula": "BN", "defect": "Ti on a site of B", "symbol": "Ti_B", "series": ["Atoms on a site of B, in monolayer h-BN, with what is put in changing", "Monolayers with Ti on the site of a cation, with the host changing"], "method": "Plane-wave PAW DFT in our DFT code, on a free-standing monolayer that repeats only in its plane, with no symmetry and no vibrations. r²SCAN+rVV10 made 54 rough relaxations in a cell of 50 sites at one k-point, from different sites, remade bonds, random moves and net spins, and from the lowest neutral shapes among 120 relaxations in the learned potential PET-MAD and in another. r²SCAN+rVV10 relaxed the lowest few at each charge in the main cell of 162 sites at Γ, and HSE06, which has no dispersion here, relaxed the lowest few of those, and each charge's shape at the next. r²SCAN+rVV10 also tried HSE06's lowest. rev-vdW-DF2 relaxed only r²SCAN+rVV10's lowest, or failing that HSE06's. Each of these three functionals has its own lattice, which is held. Forces were brought under 0.025 eV/Å. The charges from −2 to +2 were tried. The screened hybrid is a single point on HSE06's structure. It is r²SCAN with a share of exact exchange that follows the sheet's calculated screening, from 18% at short range to 100% at long range. Spin–orbit coupling is only in the values that name it, which are single points with any moment along the normal. Each listed charge's lowest state in the main cell was tested by our DFT code's search for lower electronic states. A charged cell is corrected to a lone defect by our own form of the dielectric-slab correction (after Komsa and others, Phys. Rev. X 4, 031044), with r²SCAN+rVV10's static polarisabilities and the far atoms' potentials. The large cell has 288 sites.", "lab_check_and_known_error": "This kind missed its lab check for levels, sites and ionisation energies, and passed it for the type of doping. The levels were measured by tunnelling in Mo and W dichalcogenides on substrates, while these sheets are free, and are themselves uncertain by 0.1 to 0.35 eV. With spin–orbit shifts added, HSE06's one-electron levels missed 21 measured depths by 0.30 eV on average (14% of the gap, against a mark of 10%), mostly by being shallower, and ordered 87% of clearly different pairs rightly. Its charge transition levels missed 12 by 0.29 eV (15%), the screened hybrid's by 0.27 (14%), and both ordered only 55% rightly. HSE06 had the measured type of doping in 24 of 26 cases, and the site, shape or spin in 10 of 14, some of them measured on thicker crystals, and two hosts' ionisation energies missed by 3% on average. Before doubtful measurements were set aside those were 25 of 29, 10 of 15 and, for three hosts, 6%. No formation energy was checked against a measurement. In r²SCAN+rVV10, and mostly in Mo and W dichalcogenides, a cell about twice as large moved formation energies and levels by 0.02 eV on average (under 1% of the mean energy or gap), though a shallow carrier's can move by 0.2. In that functional VASP repeated 49 formation energies to 0.02 eV on average (0.7% of their mean size), and 99 levels to under 0.01 eV (0.3% of the gap). In 59 cases from across this kind, a search with three times the starts found an HSE06 state that was over 0.1 eV lower (4% of a typical gap) at 10 of 195 charges, by up to 0.85 eV, though at none in a Mo or W dichalcogenide.", "definitions": "A defect counts as named while its guests stay near their sites and no other atom leaves its own by most of a bond. Other defects of the same atoms, such as swaps, weren't searched in full. Charge transition levels are thermodynamic, between the lowest shapes and spins found at each charge, and include the weakly screened energy of charging a sheet in vacuum. Of the band gaps, only the screened hybrid's and G₀W₀'s have that energy too, so a level just beyond another method's edge (a negative depth) can be inside a free sheet's gap. The screened hybrid's depths can be a few tenths of an eV too large, as its gap is mostly wider than G₀W₀'s and lacks spin–orbit coupling. A substrate or a dielectric would narrow the gap, and make donors and acceptors shallower. A carrier spreads over the cell if its mean weight on the outer half of the atoms is over 60% of that on all. A charge that is only such a carrier isn't counted, and a method that doesn't hold a charge has no value for its levels. A defect that is positive at mid-gap acts as a donor, and one that is negative as an acceptor, while a neutral one may still be a deep trap. There two charges are given where a level lies within 0.1 eV, and a neutral defect's spread carrier counts as given up. The screening length is 2π times the in-plane polarisability. One-electron levels are Kohn–Sham eigenvalues above that method's valence band, aligned by the far atoms with no charge correction. They're among the ten bands on either side of the last filled one, less those that spread over the cell. Without spin or spin–orbit coupling each holds two electrons. HSE06's solid reservoirs have r²SCAN+rVV10's cells, which are scaled to its own minimum unless they hold layers, chains or molecules. In a limit that is rich in one of the host's elements, the monolayer sets the other's, and no further compound is considered. A method in which the monolayer is unstable against its elements has no such limits. Heights count from the bent sheet, and nearest atoms are in Å from the defect's middle, with z along the normal. Moments are Hirshfeld's. A small v is a vacancy.", "notes": ["The bottom of this sheet's conduction band is a weakly bound state near the vacuum level, so depths from it are less sure.", "Ti_B(+1) bends or strains the whole cell, so its energy depends on the cell's size.", "Ti_B(-1) bends or strains the whole cell, so its energy depends on the cell's size.", "At the charge +2, r²SCAN+rVV10 didn't hold a further hole at the defect.", "At the charge -2, HSE06 didn't hold a further electron at the defect."], "host_values": {"lattice_constants_Å": {"HSE06": [2.495], "r²SCAN+rVV10": [2.499], "rev-vdW-DF2": [2.509]}, "bonds_in_HSE06_Å": {"B–N": [1.44]}, "band_gap_eV": {"HSE06": 5.67, "screened hybrid": 7.72, "r²SCAN+rVV10": 5.21, "rev-vdW-DF2": 4.36, "r²SCAN+rVV10 with spin–orbit coupling": 5.21, "G₀W₀ from r²SCAN, on HSE06's structure": 7.34}, "valence_band_from_the_vacuum_eV": {"HSE06": -6.57, "screened hybrid": -7.85, "r²SCAN+rVV10": -6.04, "rev-vdW-DF2": -5.97, "r²SCAN+rVV10 with spin–orbit coupling": -6.04}, "static_screening_length_in_r²SCAN+rVV10_Å": 8.6, "formation_energy_eV_per_formula_unit": {"HSE06": -2.67, "r²SCAN+rVV10": -2.69, "rev-vdW-DF2": -2.55}}, "formation_energy_when_neutral_eV": {"caution": "Some of these results are doubtful; see the notes after them.", "from hcp Ti and α-B": {"HSE06": 3.35, "r²SCAN+rVV10": 3.47, "rev-vdW-DF2": 3.58, "r²SCAN+rVV10 in the large cell": 3.45}, "on the two limits": "They are lower bounds, since a guest's own compounds with the host's elements may form first, which can raise them by several eV.", "B-rich, with Ti from hcp Ti": {"HSE06": 3.35, "r²SCAN+rVV10": 3.47, "rev-vdW-DF2": 3.58}, "N-rich, with Ti from hcp Ti": {"HSE06": 0.68, "r²SCAN+rVV10": 0.78, "rev-vdW-DF2": 1.03}, "notes_on_the_results": {"caution": ["The defect bends or strains the whole cell, so its energies depend on the cell's size, and a substrate would change them."]}}, "charge_with_the_Fermi_level_at_mid_gap": {"HSE06": "0", "screened hybrid": "0", "r²SCAN+rVV10": "0", "rev-vdW-DF2": "0"}, "charges_stable_within_the_gap": {"HSE06": [1, 0, -1], "screened hybrid": [1, 0, -1]}, "charge_transition_levels": [{"transition": "(+1/0)", "from_the_vacuum_eV": {"HSE06": -5.07, "screened hybrid": -5.24, "r²SCAN+rVV10": -4.91, "rev-vdW-DF2": -4.9, "r²SCAN+rVV10 with spin–orbit coupling": -4.91, "r²SCAN+rVV10 in the large cell": -4.92}, "above_the_valence_band_eV": {"HSE06": 1.5, "screened hybrid": 2.61, "r²SCAN+rVV10": 1.13, "rev-vdW-DF2": 1.07, "r²SCAN+rVV10 with spin–orbit coupling": 1.13, "r²SCAN+rVV10 in the large cell": 1.12}, "below_the_conduction_band_eV": {"HSE06": 4.17, "screened hybrid": 5.11, "r²SCAN+rVV10": 4.08, "rev-vdW-DF2": 3.29, "r²SCAN+rVV10 with spin–orbit coupling": 4.08, "r²SCAN+rVV10 in the large cell": 4.09}}, {"transition": "(0/-1)", "caution": "Some of these results are doubtful; see the notes after them.", "from_the_vacuum_eV": {"HSE06": -1.55, "screened hybrid": -1.62, "r²SCAN+rVV10": -1.46, "rev-vdW-DF2": -1.61, "r²SCAN+rVV10 with spin–orbit coupling": -1.46, "r²SCAN+rVV10 in the large cell": -1.47}, "above_the_valence_band_eV": {"HSE06": 5.01, "screened hybrid": 6.22, "r²SCAN+rVV10": 4.58, "rev-vdW-DF2": 4.36, "r²SCAN+rVV10 with spin–orbit coupling": 4.58, "r²SCAN+rVV10 in the large cell": 4.58}, "below_the_conduction_band_eV": {"HSE06": 0.65, "screened hybrid": 1.5, "r²SCAN+rVV10": 0.63, "rev-vdW-DF2": 0.0, "r²SCAN+rVV10 with spin–orbit coupling": 0.63, "r²SCAN+rVV10 in the large cell": 0.63}, "notes_on_the_results": {"caution": ["In r²SCAN+rVV10, rev-vdW-DF2 and r²SCAN+rVV10 with spin–orbit coupling electrons reach far into the cell's vacuum, so that state may not be bound."]}}], "agreement_of_the_methods": "HSE06, r²SCAN+rVV10 and rev-vdW-DF2 agree on the sign of the formation energy from the elements, and span 0.23 eV, or 6% of the largest. HSE06, screened hybrid, r²SCAN+rVV10 and rev-vdW-DF2 agree on its charge at mid-gap. From the vacuum, the 4 functionals' (+1/0) levels span 0.34 eV, or 6% of HSE06's gap. From the vacuum, the 4 functionals' (0/-1) levels span 0.16 eV, or 3% of HSE06's gap.", "states": [{"charge": 1, "method": "HSE06", "net_spin_μB": 0, "structure": "One Ti lies 1.06 Å along the normal from a site of B, with 3 N at 1.81 Å and 6 B at 2.81 Å. The sheet bends by 0.8 Å across the cell.", "Bader_charges_e": ["Ti +2.02"], "one_electron_levels_in_the_gap_eV": {"HSE06": ["2.46: empty, 84% on Ti, 12% on N", "3.04 (×2): empty, 72% on Ti, 17% on N, 11% on B", "4.21 (×2): empty, 58% on Ti, 29% on N, 12% on B", "4.58: empty, 52% on Ti, 28% on N, 20% on B", "5.55: empty, 76% on B, 24% on N"], "r²SCAN+rVV10 with spin–orbit coupling": ["1.73 (×2): empty", "2.02 (×4): empty", "3.39 (×4): empty", "3.93 (×2): empty", "4.81 (×2): empty", "5.03 (×4): empty", "5.16 (×2): empty"]}, "charge_correction_eV": 0.97, "nearest_atoms": ["Ti 0.00 0.00 -1.78", "N 0.00 1.59 -0.93", "N 1.38 -0.80 -0.94", "N -1.38 -0.80 -0.94", "B 2.56 0.00 -0.62", "B 1.28 2.22 -0.62", "B -1.28 2.22 -0.62", "B 1.28 -2.22 -0.63", "B -2.57 0.00 -0.63", "B -1.29 -2.22 -0.63", "N 2.50 1.44 -0.58", "N -2.50 1.44 -0.58", "N 0.00 -2.89 -0.58"]}, {"charge": 0, "method": "HSE06", "net_spin_μB": 1, "structure": "One Ti lies 1.11 Å along the normal from a site of B, with 3 N at 1.86 Å and 6 B at 2.83 Å. The sheet bends by 0.8 Å across the cell.", "largest_moments_μB": ["Ti 0.96"], "Bader_charges_e": ["Ti +1.67"], "one_electron_levels_in_the_gap_eV": {"HSE06": ["2.09: up, filled, 83% on Ti, 13% on N", "4.87 (×2): up, empty, 72% on Ti, 14% on B, 14% on N", "5.26: up, empty, 51% on Ti, 27% on N, 21% on B", "5.57 (×2): up, empty, 48% on Ti, 30% on N, 22% on B", "5.17: down, empty, 66% on Ti, 22% on N, 13% on B", "5.21 (×2): down, empty, 69% on Ti, 16% on B, 14% on N"], "r²SCAN+rVV10 with spin–orbit coupling": ["2.34: filled", "3.64 (×2): empty", "4.00 (×2): empty", "4.44: empty", "4.64: empty", "4.69 (×2): empty", "5.01 (×2): empty"]}, "nearest_atoms": ["Ti 0.00 0.00 -1.91", "N 0.00 1.65 -1.05", "N 1.43 -0.82 -1.05", "N -1.42 -0.82 -1.04", "B -2.56 -0.02 -0.69", "B -1.30 -2.21 -0.69", "B -1.26 2.23 -0.69", "B 1.30 -2.21 -0.69", "B 2.56 -0.02 -0.69", "B 1.26 2.23 -0.69", "N 2.50 1.45 -0.64", "N -2.50 1.45 -0.64", "N 0.00 -2.89 -0.64"]}, {"charge": -1, "method": "HSE06", "net_spin_μB": 2, "structure": "One Ti lies 1.32 Å along the normal from a site of B, with 3 N at 1.95 Å and 6 B at 2.90 (×4) and 2.92 (×2) Å. The sheet bends by 1.0 Å across the cell.", "largest_moments_μB": ["Ti 1.81"], "Bader_charges_e": ["Ti +1.16"], "one_electron_levels_in_the_gap_eV": {"HSE06": ["0.28: up, filled, 85% on N, 11% on B, 5% on Ti", "0.59: up, filled, 78% on N, 15% on B, 8% on Ti", "0.65: up, filled, 80% on N, 15% on B, 5% on Ti", "3.57: up, filled, 80% on Ti, 13% on N, 7% on B", "4.19: up, filled, 87% on Ti, 9% on N", "0.32: down, filled, 86% on N, 11% on B", "0.66 (×2): down, filled, 81% on N, 16% on B"], "r²SCAN+rVV10 with spin–orbit coupling": ["0.30 (×2): filled", "0.64 (×3): filled", "0.69: filled", "3.88: filled", "4.16: filled", "5.06: empty"]}, "charge_correction_eV": 0.99, "nearest_atoms": ["Ti 0.01 0.00 2.19", "N 1.42 -0.82 1.13", "N -0.02 1.63 1.11", "N -1.42 -0.80 1.11", "B -1.29 -2.17 0.76", "B 1.23 2.20 0.76", "B -2.54 -0.03 0.76", "B -1.25 2.21 0.76", "B 2.53 -0.03 0.76", "B 1.29 -2.18 0.76", "N 2.49 1.44 0.70", "N 0.00 -2.88 0.70", "N -2.51 1.45 0.70"]}], "run_times": ["r²SCAN+rVV10 single point in our DFT code (50 atoms): 9 s on 4 vCPUs (AMD EPYC).", "r²SCAN+rVV10 rough relaxations of the search, up to eight in turn, in our DFT code, 12 runs (50 atoms): 84 to 6,024 s each on 4 vCPUs (AMD EPYC, Intel Xeon).", "relaxations with a learned potential, and not DFT (50 atoms): 11 s on one shared H100.", "relaxations with the learned potential PET-MAD, and not DFT (50 atoms): 95 s on 16 vCPUs (Intel Xeon).", "r²SCAN+rVV10 single point in our DFT code, 5 runs (162 atoms): 28 to 400 s each on 16 vCPUs (AMD EPYC, Intel Xeon).", "r²SCAN+rVV10 relaxation in our DFT code, 6 runs (162 atoms): 136 to 1,739 s each on 16 vCPUs (AMD EPYC, AMD EPYC 9755, Intel Xeon).", "HSE06 single point in our DFT code (162 atoms): 16 s on one H200.", "HSE06 relaxation in our DFT code, 4 runs (162 atoms): 17 to 108 s each on one H100.", "HSE06 search for a lower electronic state in our DFT code, 3 runs (162 atoms): 33 to 85 s each on one H100.", "r²SCAN+rVV10 search for a lower electronic state in our DFT code, 3 runs (162 atoms): 153 to 518 s each on 16 vCPUs (AMD EPYC, Intel Xeon).", "screened hybrid single point in our DFT code (162 atoms): 33 s on one H200.", "screened hybrid single point with a search for a lower electronic state in our DFT code, 3 runs (162 atoms): 44 to 222 s each on one H100.", "rev-vdW-DF2 single point in our DFT code (162 atoms): 27 s on 16 vCPUs (AMD EPYC).", "rev-vdW-DF2 relaxation with a search for a lower electronic state in our DFT code, 3 runs (162 atoms): 105 to 1,516 s each on 16 vCPUs (AMD EPYC, Intel Xeon).", "r²SCAN+rVV10 spin–orbit single point in our DFT code (162 atoms): 14 s on one H200.", "r²SCAN+rVV10 spin–orbit single point with a search for a lower electronic state in our DFT code, 3 runs (162 atoms): 20 to 95 s each on one H100.", "r²SCAN+rVV10 single point in our DFT code (288 atoms): 11 s on one H200.", "r²SCAN+rVV10 relaxation in our DFT code, 3 runs (288 atoms): 32 to 42 s each on one H100."]}